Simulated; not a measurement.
{"film": "amorphous InGaZnO₄ (cooled at 270 K/ps)", "defect": "a proton", "series": "Protons in whole cells of amorphous In–Ga–Zn oxides, from film to film", "method": "Plane-wave PAW DFT in our DFT code, at the one k-point (¼, ¼, ¼) and at the film's own fixed lattice. r²SCAN found the structures, with the middle of a smooth cutoff at 330 eV in the searches and then at 540 eV. HSE06, DD-PBE0 and HISS are single points at those structures, at 510 eV. DD-PBE0 has 1/ε∞ = 0.279 of exact exchange, by the film's calculated ε∞, and HISS is a double range-separated hybrid. An even number of electrons was relaxed without spin, and then tested for a lower magnetic state in r²SCAN, but not in the hybrids. \"HSE06, relaxed\" has each structure converged again in HSE06. The search alone was at the k-point (½, ½, ½). A site is named by the metals about its O in the perfect film. The proton was relaxed from three starts on every O, and from more on the lower ones, with no anneal of the film. The hydride was relaxed in holes throughout the cell, and again about the lowest. A minimum or a hop wasn't kept if its atoms that move over 0.5 Å are 20 or more, and form a chain across the cell, and so join their own images. A glass can relax for good when it's disturbed. So at low or limiting minima the defect was undone and the film relaxed, and any gain of over 0.05 eV was added back there, and at each minimum that is nearer to that film than to the first. That test can miss a gain, so a low site may still owe some of its depth to one. It can also find a gain that a form hadn't taken, which puts that form too high. At −1, H was also searched throughout the cell as a hydroxyl beside two electrons that metals trap, mostly by drawing two metals together as the O between them made way. That search was at (¼, ¼, ¼), and passed over any form whose undoing left the glass itself lower. Each such form has its own correction for images. It had no hops, so how fast it arises is unknown. Hops between those minima were then tried in rounds, the likeliest to carry the flow first, by nudged elastic bands or from guessed saddles, and each saddle was converged and relaxed down both sides. It gets the lesser of their gains, and lies no lower than either. A converged elastic band also joins its own ends, at its top, and a low one that failed to was run longer, with twice the images. A band can step over a narrow saddle or a gain, or pass through a minimum or a hop that spans the cell, and so may join its ends too low. The search paired only minima whose O lie within 3.5 Å in the perfect film, and tried at most two hops between two O. But the film can shift two O together, so a last stage also allowed pairs whose O lie further apart, and any hop that was guessed to be low. It tried those that were likely to lower the way across, in up to six rounds. The long-range barrier is the top of the lowest way that was found from a site to its own periodic image, over the cell's lowest site, without the zero-point energy. The diffusivity D is that of one defect in equilibrium on the whole periodic network, as the mean of three axes. The search aims at the lowest way in any direction, so D is often that of one channel, which repeats from cell to cell. Rates are from harmonic transition-state theory with quantum modes and no thermal expansion, times Skodje and Truhlar's tunnelling factor for a parabolic barrier. A prefactor is one saddle's rate divided by exp(−barrier/kT), so it includes the zero-point energy, which the barrier leaves out. Every method's rate has r²SCAN's prefactor, in which any other mode within 15 cm⁻¹ of zero counts as 15. The modes are the whole cell's, at the search's settings. A site's share of the time includes its vibrations' free energy, and a rate from the lowest site counts only for that site's share. Only the sites and saddles that matter most were converged at 540 eV, and have their own hybrids and modes. The rest keep the search's energies, moved as those moved on average, though a hybrid can reorder them by a few tenths of an eV. A linear fit of ours, of the hybrids' energies to interatomic distances, then picked any further minima of charge +1 that a hybrid might put under the lowest, and up to three of those were converged too. One was passed over if it lay in another relaxed film, or if its own or a neighbour's undoing showed a gain in r²SCAN, or by that fit one of over half its depth in a hybrid. No value is the fit's. It also picked saddles to converge, where their assumed heights made a hybrid's way across seem too low or too high. A step's free energy is never taken as lower than that of either end. Where unconverged minima more than halved D in that way, the weightiest were converged too. A missed hop would make D too low, and a missed deeper site too high. A real film also has rarer and deeper sites than one cell, and other defects that trap, so fewer defects should move more slowly there. A formation energy has the Fermi level at the same method's conduction edge, with the atoms at rest, counts O from ½O₂ and H from ½H₂, and has Kumagai and Oba's correction for a charge's images, as the mean over the cell's converged structures at that charge. The level is the Fermi level at which the lowest forms that were found at the two charges tie, wherever they lie in the cell. It's counted from that edge, so one in the gap is negative. D at the edge is for the Fermi level at the conduction edge, if the proton freely becomes the cell's lowest hydride or, where that was searched, its lowest hydroxyl beside two trapped electrons, which are assumed not to move. It counts H's own three modes in each. A hydride can in fact hop, which may raise it by several decades where the (+1/−1) level is in the gap, while a lower form at −1 would lower it. In, Ga and Zn count as bonded to O within 2.65, 2.35 and 2.5 Å, and to H within 2.45, 2.2 and 2.25. A bond to O is broken or made if it passes that by 0.15 Å on both sides.", "film's_making": "The film is modelled by 8 cubic, periodic and stoichiometric cells of 168 atoms, with no surface and no hydrogen of their own. A learned potential cooled each from a melt, at 270 K/ps from 1,900 to 700 K, at no pressure. r²SCAN relaxed the cells to zero pressure, though a cube keeps a shear stress of about 1 GPa, and aged them: it put a vacancy (neutral, and +2) or a proton at each O, or a hydride beside each metal atom, relaxed, undid that and relaxed again, and kept any form that was over 0.04 eV lower with no O–O or metal–metal bond. A wider search can still find lower ones. A sputtered or ALD film isn't made so, and its structure may differ.", "known_errors": "In six cells of different compositions, r²SCAN's search went on with more starts at every O and about 70% more hops, but within its limits on which minima it pairs. That moved the barrier by at most 0.04 eV (3%), and D at 300 °C by at most 0.4 of a decade. An anneal by a learned potential, of 32 ps at up to 900 K, then led to a deeper site in two, by 0.12 and 0.18 eV (9 and 15% of the barrier, and about a decade in D), or in all six, by up to 0.5, if changes that span the cell count. In 14 cells the lowest site and the two weightiest saddles were converged again in a cell eight times as large, in r²SCAN at the lower cutoff and with no new search. The heights of 27 saddles moved by 0.12 eV (root mean square; 9% of the mean barrier), and by up to 0.3, while 1 didn't converge. None of those cells was of lowered density. Some of a site's depth in a hybrid may be a gain of the film's that r²SCAN lacks. The remaining tests were of single hops in such films. At the full cutoff and with opposite finite differences, 12 hops' r²SCAN prefactors moved by 0.08 of a decade (root mean square; 20%), but the harmonic approximation itself wasn't tested. At the same structures, 31 r²SCAN barriers differed in VASP by 0.05 eV (root mean square; 6%). Against the RPA at the same structures, 36 barriers of defects with H were on average 12% lower in r²SCAN, and 7 to 8% in HSE06 and DD-PBE0, while HISS's scattered by 12%. For 24 of bare vacancies, the root mean square difference was 5% in HSE06 and DD-PBE0, 10% in r²SCAN and 14% in HISS.", "lab_check": "In amorphous InGaZnO₄, HSE06's diffusivity (a geometric mean of eight cells) was off from four measured ones by a factor of 12 (from the logarithms' root mean square), within the bar of 30, being about 12 times too low at 100 °C and 19 times too high at 400. Its activation energy was 54% (0.44 eV) over the slope through those four, which misses the bar of 25%, and the other methods' were 46 to 68% over. The search was widened after the first comparison, in which HSE06 had a factor of 14 and 61%. In crystalline ZnO, where we set no bar as measured slopes disagree, HSE06's diffusivity at 300 °C was about 85 times two measured ones, which traps may lower. Models of films' anneals and transistors' drift that were built on like calculations have missed their tests against measurements.", "cell": {"name": "cell 7", "atoms": "In24 Ga24 Zn24 O96", "side_Å": 12.9, "film's_density_g/cm³": 5.75, "defects_per_cm³": "5e+20"}, "search": "432 relaxations and 372 tried hops (12 of them in the last stage) gave 361 minima and 308 saddles that were kept. Of those, 7 sites and 18 tops were converged at 540 eV and kept, which in r²SCAN at 300 °C have 88% of the defect's time and 87% of the resistance. The main ones are given.", "lowest_sites": [{"site": "O 140 (In2Zn2)", "hydrogen": [{"nearest_O_Å": 0.973, "next_O_Å": 2.05, "between_those_O_Å": 2.94, "nearest_O's_metals": "In at 2.15 Å (5 O), Zn at 2.30 Å (5 O), In at 2.42 Å (5 O)", "Bader_charge_e": 0.6}], "film's_change": {"furthest_move": "Zn by 2.14 Å", "move_over_0.5_Å": "2 Zn and 1 In", "bonds_broken": "1 In–O and 3 Zn–O", "bonds_made": "1 In–O and 4 Zn–O"}, "over_the_lowest_eV": {"r²SCAN": 0.0, "HSE06": 0.0, "DD-PBE0": 0.0, "HISS": 0.0, "HSE06, relaxed": 0.0}, "share_of_the_defect's_time_in_r²SCAN": {"100 °C": "15%", "400 °C": "5%"}}, {"site": "O 130 (GaZn2)", "hydrogen": [{"nearest_O_Å": 0.979, "next_O_Å": 2.02, "between_those_O_Å": 2.99, "nearest_O's_metals": "Ga at 1.88 Å (4 O), Zn at 2.04 Å (4 O)", "Bader_charge_e": 0.6}], "film's_change": {"furthest_move": "Zn by 1.16 Å", "move_over_0.5_Å": "2 Zn", "bonds_broken": "1 In–O and 2 Zn–O", "bonds_made": "1 In–O and 3 Zn–O"}, "over_the_lowest_eV": {"r²SCAN": 0.01, "HSE06": 0.0, "DD-PBE0": 0.0, "HISS": 0.02, "HSE06, relaxed": 0.0}, "share_of_the_defect's_time_in_r²SCAN": {"100 °C": "45%", "400 °C": "20%"}}], "lowest_way_across_in_r²SCAN": {"steps": 20, "sites": "O 93 (InZn3), O 160 (In2Ga), O 105 (Ga3), O 117 (GaZn2), O 153 (Ga2Zn), O 162 (InGaZn), O 80 (In2GaZn), O 148 (InGa2Zn), O 164 (InGaZn), O 163 (InGaZn), O 75 (InGaZn2), O 93 (InZn3)"}, "long-range_barrier_eV": {"r²SCAN": 1.3, "HSE06": 1.38, "DD-PBE0": 1.41, "HISS": 1.47, "HSE06, relaxed": 1.38}, "its_range_across_methods": {"eV": 0.17, "percent_of_their_mean": 12}, "that_barrier_plus_the_lowest_site's_formation_energy_eV": {"r²SCAN": 0.09, "HSE06": 0.31, "DD-PBE0": 0.71, "HISS": 0.59, "HSE06, relaxed": 0.34}, "level_(+1/−1)_between_the_lowest_forms,_with_H⁻_alone_at_−1,_from_the_conduction_edge_eV": {"r²SCAN": 1.0, "HSE06": 0.87, "DD-PBE0": 0.47, "HISS": 0.59, "HSE06, relaxed": 0.84}, "that_level_with_the_lower_of_H⁻_and_a_hydroxyl_beside_two_trapped_electrons_eV": {"r²SCAN": 0.87, "HSE06": 0.71, "DD-PBE0": 0.33, "HISS": 0.49, "HSE06, relaxed": 0.68}, "methods_agree_on_that_one's_sign": true, "diffusivity": {"100 °C": {"log10_of_D_in_cm²/s": {"r²SCAN": -16.1, "HSE06": -17.0, "DD-PBE0": -17.6, "HISS": -19.2, "HSE06, relaxed": -17.0}, "range_in_decades": 3.1, "log10_of_D_at_the_edge": "the same", "proton's_over_deuteron's_in_r²SCAN": 3.3}, "200 °C": {"log10_of_D_in_cm²/s": {"r²SCAN": -13.1, "HSE06": -13.6, "DD-PBE0": -14.0, "HISS": -15.3, "HSE06, relaxed": -13.6}, "range_in_decades": 2.2, "log10_of_D_at_the_edge": "the same", "proton's_over_deuteron's_in_r²SCAN": 2.3}, "300 °C": {"log10_of_D_in_cm²/s": {"r²SCAN": -11.1, "HSE06": -11.4, "DD-PBE0": -11.7, "HISS": -12.7, "HSE06, relaxed": -11.4}, "range_in_decades": 1.6, "log10_of_D_at_the_edge": "the same", "proton's_over_deuteron's_in_r²SCAN": 1.8}, "400 °C": {"log10_of_D_in_cm²/s": {"r²SCAN": -9.7, "HSE06": -9.9, "DD-PBE0": -10.1, "HISS": -10.9, "HSE06, relaxed": -9.8}, "range_in_decades": 1.2, "log10_of_D_at_the_edge": "the same", "proton's_over_deuteron's_in_r²SCAN": 1.6}}, "Arrhenius_fit_of_D": {"activation_energy_eV": {"r²SCAN": 1.08, "HSE06": 1.19, "DD-PBE0": 1.25, "HISS": 1.39, "HSE06, relaxed": 1.19}, "log10_of_D0_in_cm²/s": {"r²SCAN": -1.6, "HSE06": -1.0, "DD-PBE0": -0.8, "HISS": -0.5, "HSE06, relaxed": -0.9}}, "notes": ["The defect was undone at 58 minima of charge +1, and the film gained under 0.05 eV at each.", "At 1 of these sites and saddles the modes failed, or didn't suit a minimum or a saddle, so the others' stand in."], "run_times": ["rough r²SCAN relaxations of a search, in our DFT code, 9 runs (168 atoms): 31 to 161 s each on 4 vCPUs (AMD EPYC).", "rough r²SCAN searches for saddles, from guesses or nudged elastic bands, with their descents, in our DFT code, 15 runs (169 atoms): 690 to 2,422 s each on 4 vCPUs (AMD EPYC, Intel Xeon).", "rough r²SCAN searches for saddles, from guesses or nudged elastic bands, with their descents, in our DFT code, 91 runs (169 atoms): 28 to 137 s each on one H200.", "rough r²SCAN relaxations of a search, in our DFT code, 40 runs (168 atoms): 7 to 18 s each on one H200.", "rough r²SCAN searches for saddles, from guesses or nudged elastic bands, with their descents, in our DFT code, 14 runs (169 atoms): 41 to 126 s each on one H100.", "rough r²SCAN relaxations of a search, in our DFT code, 6 runs (168 atoms): 9 to 16 s each on one H100.", "rough r²SCAN nudged elastic bands with twice the images, and their saddles and descents, in our DFT code (169 atoms): 48 s on one H200.", "rough r²SCAN searches for saddles, from guesses or nudged elastic bands, with their descents, in our DFT code, 12 runs (169 atoms): 72 to 405 s each on 8 vCPUs (AMD EPYC, Intel Xeon).", "rough r²SCAN relaxations of a search, in our DFT code, 9 runs (168 atoms): 32 to 125 s each on 8 vCPUs (AMD EPYC, Intel Xeon).", "r²SCAN relaxation and single point, in our DFT code, 7 runs (169 atoms): 12 to 16 s each on one H200.", "single points in HSE06, DD-PBE0, HISS, with the search for lower states, in our DFT code, 14 runs (169 atoms): 37 to 52 s each on one H200.", "HSE06 relaxation and single point, in our DFT code, 4 runs (169 atoms): 23 to 29 s each on one H100.", "the whole cell's rough r²SCAN force constants, by finite differences, in our DFT code, 14 runs (169 atoms): 132 to 197 s each on one H200.", "HSE06 relaxation and single point, in our DFT code, 4 runs (169 atoms): 21 to 25 s each on one H200.", "the whole cell's rough r²SCAN force constants, by finite differences, in our DFT code, 10 runs (169 atoms): 137 to 189 s each on one H100.", "single points in HSE06, DD-PBE0, HISS, with the search for lower states, in our DFT code, 11 runs (169 atoms): 40 to 59 s each on one H100.", "r²SCAN saddle search and single point, in our DFT code, 4 runs (169 atoms): 13 to 17 s each on one H100.", "HSE06 saddle search and single point, in our DFT code, 7 runs (169 atoms): 27 to 46 s each on one H200.", "r²SCAN saddle search and single point, in our DFT code, 7 runs (169 atoms): 13 to 20 s each on one H200.", "HSE06 saddle search and single point, in our DFT code, 10 runs (169 atoms): 28 to 77 s each on one H100.", "the molecule H₂ in each method, in our DFT code (2 atoms): 52 s on one H200.", "r²SCAN saddle search and single point, in our DFT code, 6 runs (169 atoms): 199 to 464 s each on 8 vCPUs (AMD EPYC, Intel Xeon).", "r²SCAN relaxation and single point, in our DFT code (169 atoms): 173 s on 8 vCPUs (AMD EPYC)."]}